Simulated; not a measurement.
{"formula": "K2SO4", "space_group": "Pnma", "property": "the electronic and static permittivities, Born charges and optical vibrations at Γ", "method": {"name": "the dielectric response, starting from the crystal as relaxed in r²SCAN+D4", "program": "our DFT code", "run_in": "r²SCAN+D4", "as_run": ["Our DFT code calculated the response to a field by perturbation theory in r²SCAN, and the vibrations at Γ from displacements in r²SCAN+D4, for the relaxed crystal."], "by_quantity": ["birefringence: r²SCAN, of the electrons alone, at long wavelengths; in size", "electronic permittivity: r²SCAN", "refractive index: r²SCAN, of the electrons alone, at long wavelengths"], "in_general": "Perturbation theory gives the electronic permittivity and, except in most magnets, the Born charges. Where it can't take the ground state's functional, another stands in. Harmonic vibrations give the ions' part. Against measurements, r²SCAN's electronic permittivity was typically 5% off (HSE06's 2%), at worst 31% high or 66% low, and the top frequency 3%. Across 120 crystals, r²SCAN's static permittivity was typically 4% off below 20, and 21% above. Our DFT code gives the electrons' response and force constants. A repeat uses VASP. Our own scripts take slopes where runs give only forces or Berry phases, impose symmetry and sum rules, find the modes, and apply Gonze and Lee's formulas."}, "notes": ["Our DFT code calculated the response to a field by perturbation theory in r²SCAN, and the vibrations at Γ from displacements in r²SCAN+D4, for the relaxed crystal."], "structure": {"cell": {"a": 7.424, "b": 5.709, "c": 9.988}, "sites": [["K", "4c", 0.0122, 0.25, 0.2012], ["K", "4c", 0.3301, 0.25, 0.9098], ["S", "4c", 0.2669, 0.25, 0.5798], ["O", "4c", 0.2013, 0.25, 0.439], ["O", "4c", 0.4657, 0.25, 0.5839], ["O", "8d", 0.1966, 0.0378, 0.6481]], "relaxed_in": "r²SCAN+D4", "starting_structure": "a measured one from the Crystallography Open Database"}, "values": {"electronic_permittivity": "2.3 (in r²SCAN)", "static_permittivity": 6.0, "refractive_index": "1.515 (in r²SCAN)", "birefringence": "0.007 (in r²SCAN)", "lowest_optical_vibration_at_Γ_in_cm⁻¹": 50, "highest_vibration_at_Γ_without_the_longitudinal_shift_in_cm⁻¹": 1168, "highest_vibration_at_Γ_with_the_longitudinal_shift_in_cm⁻¹": 1192}, "notes_on_the_results": {"notes": ["Electronic permittivity ε∞, with the ions held: 2.31 along a, 2.29 along b and 2.29 along c, with a mean of 2.30. Well below the gap and above the vibrations, the mean gives a refractive index of 1.515, and the birefringence is 0.007.", "Born charges in e, as means over directions: K1 +1.24, K2 +1.19, S +3.24, O1 −1.43 (principal values −2.17, −1.07 and −1.05), O2 −1.39 (principal values −2.19, −1.00 and −0.98), O3 −1.43 (principal values −2.19, −1.06 and −1.03).", "Static permittivity, with the ions free and the cell held: 5.25 along a, 6.68 along b and 6.09 along c, with a mean of 6.01. Of the 3.71 that the ions add to the mean, 0.66 comes from the vibration at 156 cm⁻¹ (kinetic energy 48% K and 44% O), 0.49 from that at 88 cm⁻¹ (86% O and 12% K) and 0.41 from that at 183 cm⁻¹ (57% K, 30% O and 14% S). The polar vibrations' mean frequency, weighted by what each adds and taken over inverse squares, is 138 cm⁻¹.", "Optical vibrations at Γ, without the longitudinal shift, run from 50 to 1168 cm⁻¹, and number 81. The lowest one's kinetic energy is 64% O, 24% K and 12% S, and the highest one's 55% O and 45% S. With the field that a long polar wave brings, the highest frequency in any direction is 1192 cm⁻¹."]}, "run_times": {"this_calculation": ["Our DFT code, r²SCAN+D4 finite-difference Γ-point phonons with their ground state (28 atoms, 24 k-points): 6.1 min on 16 vCPUs (AMD EPYC).", "Our DFT code, r²SCAN DFPT permittivity and Born charges with their ground state (28 atoms, 24 k-points): 2.1 min on 16 vCPUs (Intel Xeon).", "Together these used 2.2 vCPU-hours."]}}